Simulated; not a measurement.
{"formula": "Ti8FeAu3", "space_group": "P4/mmm", "property": "Mössbauer parameters", "of": {"nucleus": "57Fe"}, "method": {"name": "r²SCAN", "program": "dft", "known_error": "In our tests its isomer shifts missed 37 measured ones by 0.07 mm/s on average, and its splittings were typically a quarter off, but far more in FeSi, FeP and FeSe and where d orbitals are nearly degenerate."}, "notes": ["The parameters are for atoms at rest. Velocities are for the γ ray of 14.41 keV. The splitting has the sign of eQVzz, for the excited level's tabulated quadrupole moment Q of +160 mb (Stone, IAEA, INDC(NDS)-0833, 2021).", "The isomer shift is against α-iron, at room temperature, from the density at the nucleus by a straight line that is fitted to the measured shifts of 37 sites.", "Spin–orbit coupling is left out, which can move the gradients at and beside Au. In our tests it moved some heavy elements' by next to nothing, and Bi's in Bi₂Se₃ by over half.", "The remaining notes are on the crystal's structure and ground state.", "r²SCAN puts the magnetic metals Cr, Fe and Co too low in energy beside many of their compounds, so one that has been made can seem unstable, most of all where that element is among its competing phases."], "values": {"sites": {"Fe": {"isomer_shift_mm_per_s": -0.27, "quadrupole_splitting_mm_per_s": 0.01, "Vzz_1e21_V_per_m2": 0.05, "asymmetry": 0, "Vzz_axis": "along c"}}}, "structure": {"cell": {"a": 2.983, "c": 21.893}, "sites": [["Ti", "2g", 0, 0, 0.1521], ["Ti", "2g", 0, 0, 0.3273], ["Ti", "2h", 0.5, 0.5, 0.0667], ["Ti", "2h", 0.5, 0.5, 0.4124], ["Fe", "1a", 0, 0, 0], ["Au", "1b", 0, 0, 0.5], ["Au", "2h", 0.5, 0.5, 0.2402]], "relaxed_in": "r²SCAN", "starting_structure": "a guess, made by putting other elements into a structure that a learned potential had relaxed, and scaling its cell"}, "ground_state": {"method": "r²SCAN", "program": "dft", "energy_above_hull_meV_per_atom": 75, "magnetic_order": "none"}, "notes_on_the_results": {"notes": ["By Löwdin's projections, Fe's d orbitals hold 7.01 electrons, and dxy + dx²−y² − (dxz + dyz)/2 − dz² is +0.02, with z along the axis of Vzz. These counts move charge from anions to cations, so they compare only between sites with like neighbours, and to about 0.03 electron. A positive imbalance makes Vzz more positive, but uneven p orbitals, which aren't counted, often outweigh it."]}, "run_times": {"this_property": ["r²SCAN single point with electric field gradients (12 atoms, 900 k-points): 13 s on 16 vCPUs (AMD EPYC).", "r²SCAN single point with electric field gradients (12 atoms, 576 k-points): 36 s on 4 vCPUs (AMD EPYC).", "r²SCAN single point (12 atoms, 576 k-points): 51 s on 4 vCPUs (AMD EPYC).", "Together these used 9.3 vCPU-minutes."]}}